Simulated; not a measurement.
{"material": "amorphous SiO₂/largely crystalline HfO₂ with an oxide layer of 50% Mg and 50% Rb", "family": "dipole layers between amorphous silica and largely crystalline hafnia", "design": {"dopant": "Rb", "codopant": "Mg", "share": 50}, "added_cations_1e14_per_cm2": {"Mg": 3.63, "Rb": 3.63}, "method": "Learned potentials made this structure. NEP89 quenched the two films, and PET-MAD relaxed them, and then, with every mass set to 25 u, melted the middle of the stack at 5000 K, held it at 3200 K for 4.5 ps, cooled it to 1400 K in 9 ps and then to 100 K, and relaxed it. r²SCAN at 500 eV (PAW, Γ point, dipole correction) then relaxed it for up to 12 steps, towards 0.12 eV/Å. Atoms tagged 0 stayed where the potentials put them, and those tagged 2 moved as one body. The undoped stacks' and crystalline oxides' values were calculated beforehand in the DFT code, with the same PAW files. A threshold shift is the vacuum step of a blank, which is the same stack with a layer of HfO₂, less this stack's.", "check_against_measurements": "This method missed its check: for six elements, differences between mean shifts were 0.32 V off, where 0.25 was allowed and predicting no change gives 0.44. That supports a large change's direction, and not its size. The other quantities are unchecked. No measured shift was compared for Rb.", "limits": "There is no silicon channel, gate metal or fixed charge, and the layer was put at the interface by hand. The potentials have no explicit long-range electrostatics. PET-MAD's energies favour large dipoles more than r²SCAN's do, so it probably exaggerates differences between layers. The slab's free faces can set its gap. The melt's height is fixed by an assumed volume for each oxide, which the added thickness mostly repeats.", "note": "This is one small glass. Its step scatters from glass to glass by 0.6 to 1.2 V, depending on the layer, so only the mean of many is a prediction. A state's shares are as the DFT code divides it among the atoms, and another division would give other shares.", "zero_of_the_shifts": "The blank only adds HfO₂ to HfO₂, which should shift nothing, yet its vacuum step lies 0.26 ± 0.05 V from that of the stack with no layer, for an unknown cause. So the zero of these shifts is unsure by about that much, and those from the blank were mostly more negative than the measured ones.", "threshold_shift_of_all_cells_V": {"mean": -1.329, "standard_error": 0.092, "cells": 126, "mean_from_the_stack_with_no_layer": -1.071}, "r2SCAN": {"vacuum_step_hafnia_less_silica_eV": 1.272, "slab_gap_eV": 2.905, "highest_filled_state_shares": {"Si": 0.0, "O": 0.95, "Hf": 0.05, "Rb": 0.0, "Mg": 0.0}, "lowest_empty_state_shares": {"Si": 0.31, "O": 0.67, "Hf": 0.0, "Rb": 0.02, "Mg": 0.0}, "threshold_shift_V": -3.247, "largest_force_left_eV_per_angstrom": 0.096, "dopants": {"Mg": {"effective_coordination_number": 4.27, "oxygen_bond_angstrom": 1.981, "share_of_its_oxygens_on_Si": 0.38, "share_of_its_oxygens_on_Hf": 0.69}, "Rb": {"effective_coordination_number": 5.95, "oxygen_bond_angstrom": 2.921, "share_of_its_oxygens_on_Si": 0.59, "share_of_its_oxygens_on_Hf": 0.45}}, "Si_O_Si_bridges": 45, "oxygens_on_one_Si": 6, "O_O_bonds": 0}, "structure_from_the_learned_potentials": {"cell_angstrom": [10.5, 10.5, 29.0], "elements": "Si Si O O O Si O Si Si O O Si O O Si O O O O O O Si O O Si Si Si Si O O O Si O O O O Si O Si O O O O O Si O O O Si O O Si O Si O O Si O O O Si O Si O O O O O Si O Si O O O O Hf O Hf O Hf O O Hf O Hf Hf O O Hf O O O Hf O Hf O Hf O O O Hf O Hf O Hf Hf O Hf O O O O O O O O O O O O Hf O O O O Hf Hf O O Hf O O O Hf Hf Hf O Hf O O Hf O O O Rb O O Rb Rb O Mg O O Rb O Mg Mg Mg", "tags": "01101100010001111011011010111101100111011111110010010011101000001100010021211111222212222112121221111122111221211121212122121212122221222111221111111111111111", "positions_angstrom": [[5.265, 9.789, 6.358], [7.547, 5.763, 9.404], [2.17, 9.02, 16.399], [4.364, 3.748, 6.763], [8.551, 4.978, 10.428], [9.451, 5.952, 13.304], [2.082, 4.79, 7.414], [4.171, 7.804, 8.372], [0.012, 1.104, 7.085], [3.394, 9.628, 11.901], [4.382, 6.175, 8.091], [0.307, 8.926, 6.094], [2.952, 1.602, 7.568], [9.764, 1.594, 13.408], [10.265, 8.295, 11.297], [7.854, 3.209, 12.959], [5.89, 4.832, 12.019], [5.263, 8.869, 7.736], [9.861, 2.792, 11.091], [9.691, 9.637, 12.062], [6.665, 4.502, 8.884], [2.88, 8.256, 11.183], [1.767, 2.929, 9.296], [0.81, 10.486, 6.197], [0.048, 0.188, 13.024], [8.231, 9.89, 6.33], [4.13, 7.077, 13.469], [6.539, 6.303, 12.002], [1.505, 6.505, 14.952], [1.22, 0.669, 12.038], [0.596, 0.721, 8.583], [6.323, 3.34, 12.453], [10.076, 4.442, 13.034], [3.448, 6.298, 5.722], [4.139, 8.991, 5.432], [7.915, 6.218, 12.812], [2.78, 0.619, 11.716], [8.199, 2.618, 9.172], [2.056, 1.378, 8.901], [9.349, 6.039, 14.889], [9.332, 8.164, 9.95], [0.509, 9.889, 14.328], [6.74, 6.763, 10.413], [5.464, 2.795, 13.679], [9.313, 3.658, 9.851], [3.491, 1.717, 12.62], [1.498, 8.148, 5.302], [10.365, 4.466, 8.89], [9.429, 3.009, 12.647], [6.758, 9.815, 5.672], [2.825, 8.132, 7.513], [6.605, 2.987, 9.456], [8.307, 6.558, 8.183], [2.994, 7.885, 5.905], [3.909, 8.102, 9.916], [2.93, 0.757, 10.087], [4.073, 2.016, 14.167], [8.932, 0.849, 6.722], [1.31, 8.439, 10.787], [9.318, 9.075, 5.404], [3.603, 5.219, 6.983], [0.397, 2.699, 6.975], [4.455, 2.186, 7.37], [5.073, 0.924, 6.533], [6.31, 2.556, 11.007], [10.246, 7.061, 12.365], [5.297, 2.321, 8.769], [10.45, 8.149, 7.512], [1.056, 3.74, 8.083], [5.59, 7.4, 12.685], [9.045, 8.014, 8.341], [8.076, 9.159, 7.763], [2.173, 5.741, 23.638], [5.626, 1.976, 19.93], [9.168, 5.741, 23.634], [7.472, 0.824, 19.463], [7.033, 4.528, 17.805], [3.837, 5.553, 19.462], [3.062, 7.014, 12.172], [7.7, 5.53, 19.352], [9.162, 2.932, 23.694], [2.167, 0.49, 23.644], [0.419, 1.782, 23.272], [0.423, 0.529, 21.688], [0.248, 5.643, 19.562], [9.175, 9.62, 22.174], [9.173, 0.492, 23.646], [0.419, 3.255, 21.886], [3.92, 7.031, 23.27], [7.184, 7.3, 18.579], [5.668, 9.91, 19.998], [5.67, 8.181, 23.697], [5.724, 8.682, 18.275], [5.666, 0.49, 23.63], [3.931, 0.785, 19.512], [7.428, 0.524, 21.688], [2.171, 4.368, 22.167], [9.214, 4.394, 20.116], [2.092, 4.759, 20.038], [2.088, 1.887, 19.259], [2.321, 8.648, 18.353], [6.979, 1.81, 17.751], [9.166, 4.366, 22.168], [7.406, 5.777, 21.688], [9.055, 8.493, 18.544], [2.32, 2.714, 17.19], [9.398, 7.089, 19.932], [5.663, 4.37, 22.171], [2.173, 2.933, 23.695], [7.544, 9.789, 18.094], [2.17, 8.183, 23.696], [0.407, 9.655, 18.343], [2.29, 9.838, 20.05], [5.671, 4.74, 19.969], [7.425, 8.501, 21.885], [9.812, 8.176, 16.664], [5.666, 5.739, 23.649], [9.123, 9.873, 20.106], [3.908, 0.522, 21.683], [9.497, 5.552, 17.901], [5.671, 9.612, 22.167], [5.663, 2.931, 23.695], [1.353, 6.856, 18.292], [3.921, 8.497, 21.877], [5.667, 8.664, 16.373], [3.915, 1.781, 23.264], [0.183, 6.322, 16.415], [3.917, 3.245, 21.869], [4.046, 7.419, 18.839], [7.42, 7.03, 23.272], [0.423, 8.501, 21.875], [0.425, 5.778, 21.683], [7.413, 3.251, 21.875], [0.399, 0.766, 19.575], [0.423, 7.034, 23.266], [2.172, 9.619, 22.169], [3.925, 5.774, 21.686], [5.64, 3.17, 18.306], [3.126, 2.974, 15.096], [4.224, 5.718, 14.263], [7.416, 1.784, 23.266], [9.175, 8.181, 23.698], [3.689, 8.379, 14.266], [3.958, 4.44, 17.857], [6.645, 6.201, 15.685], [1.341, 4.424, 16.68], [0.931, 1.41, 16.836], [6.344, 9.737, 10.724], [9.156, 3.07, 16.702], [3.964, 9.88, 18.029], [1.797, 8.337, 14.588], [4.133, 1.9, 17.728], [9.274, 1.769, 19.263], [7.14, 0.272, 15.408], [4.451, 0.68, 14.895], [0.499, 10.058, 16.363], [4.048, 9.56, 15.811], [2.686, 4.959, 15.156]]}, "structure_after_r2SCAN": {"cell_angstrom": [10.5, 10.5, 29.0], "elements": "Si Si O O O Si O Si Si O O Si O O Si O O O O O O Si O O Si Si Si Si O O O Si O O O O Si O Si O O O O O Si O O O Si O O Si O Si O O Si O O O Si O Si O O O O O Si O Si O O O O Hf O Hf O Hf O O Hf O Hf Hf O O Hf O O O Hf O Hf O Hf O O O Hf O Hf O Hf Hf O Hf O O O O O O O O O O O O Hf O O O O Hf Hf O O Hf O O O Hf Hf Hf O Hf O O Hf O O O Rb O O Rb Rb O Mg O O Rb O Mg Mg Mg", "tags": "01101100010001111011011010111101100111011111110010010011101000001100010021211111222212222112121221111122111221211121212122121212122221222111221111111111111111", "positions_angstrom": [[5.265, 9.789, 6.358], [7.556, 5.762, 9.405], [2.396, 9.242, 16.369], [4.364, 3.748, 6.763], [8.554, 4.967, 10.421], [9.558, 5.978, 13.307], [2.082, 4.79, 7.414], [4.171, 7.804, 8.372], [0.012, 1.104, 7.085], [3.406, 9.697, 11.901], [4.382, 6.175, 8.091], [0.307, 8.926, 6.094], [2.952, 1.602, 7.568], [9.795, 1.593, 13.371], [10.325, 8.291, 11.275], [7.897, 3.221, 12.914], [5.966, 4.899, 11.938], [5.263, 8.869, 7.736], [9.888, 2.806, 11.076], [9.762, 9.62, 12.072], [6.665, 4.502, 8.884], [2.934, 8.297, 11.205], [1.77, 2.93, 9.285], [0.81, 10.486, 6.197], [0.127, 0.22, 12.975], [8.231, 9.89, 6.33], [4.297, 7.192, 13.494], [6.648, 6.354, 11.999], [1.755, 6.686, 14.944], [1.22, 0.734, 11.91], [0.596, 0.721, 8.583], [6.375, 3.415, 12.409], [10.126, 4.439, 13.058], [3.448, 6.298, 5.722], [4.139, 8.991, 5.432], [8.001, 6.214, 12.839], [2.801, 0.691, 11.694], [8.204, 2.619, 9.153], [2.056, 1.378, 8.901], [9.568, 6.177, 14.874], [9.384, 8.184, 9.932], [0.717, 10.002, 14.262], [6.819, 6.811, 10.404], [5.493, 2.91, 13.613], [9.313, 3.654, 9.846], [3.476, 1.805, 12.604], [1.498, 8.148, 5.302], [10.365, 4.466, 8.89], [9.474, 3.024, 12.636], [6.758, 9.815, 5.672], [2.825, 8.132, 7.513], [6.612, 2.988, 9.446], [8.307, 6.558, 8.183], [2.994, 7.885, 5.905], [3.927, 8.123, 9.911], [2.982, 0.794, 10.062], [4.119, 2.149, 14.133], [8.932, 0.849, 6.722], [1.373, 8.437, 10.774], [9.318, 9.075, 5.404], [3.603, 5.219, 6.983], [0.397, 2.699, 6.975], [4.455, 2.186, 7.37], [5.073, 0.924, 6.533], [6.323, 2.577, 10.994], [10.317, 7.02, 12.276], [5.297, 2.321, 8.769], [10.45, 8.149, 7.512], [1.056, 3.74, 8.083], [5.732, 7.495, 12.65], [9.045, 8.014, 8.341], [8.076, 9.159, 7.763], [2.422, 6.041, 23.601], [5.864, 2.264, 19.892], [9.418, 6.041, 23.598], [7.712, 1.106, 19.43], [7.282, 4.797, 17.782], [4.082, 5.836, 19.419], [3.189, 7.097, 12.223], [7.93, 5.812, 19.34], [9.411, 3.232, 23.657], [2.417, 0.79, 23.607], [0.669, 2.082, 23.235], [0.673, 0.829, 21.652], [0.491, 5.917, 19.545], [9.424, 9.92, 22.138], [9.423, 0.792, 23.609], [0.668, 3.555, 21.849], [4.17, 7.331, 23.234], [7.42, 7.571, 18.539], [5.905, 10.2, 19.945], [5.92, 8.481, 23.661], [5.975, 8.958, 18.245], [5.915, 0.79, 23.594], [4.183, 1.052, 19.48], [7.678, 0.824, 21.651], [2.421, 4.668, 22.13], [9.461, 4.682, 20.073], [2.342, 5.042, 19.994], [2.289, 2.138, 19.206], [2.564, 8.917, 18.334], [7.194, 2.075, 17.711], [9.415, 4.666, 22.132], [7.656, 6.077, 21.651], [9.294, 8.758, 18.51], [2.484, 2.915, 17.205], [9.631, 7.369, 19.896], [5.913, 4.67, 22.134], [2.422, 3.233, 23.658], [7.792, 10.065, 18.056], [2.42, 8.483, 23.66], [0.647, 9.903, 18.308], [2.538, 10.114, 20.01], [5.909, 5.027, 19.927], [7.674, 8.801, 21.849], [10.045, 8.428, 16.605], [5.915, 6.039, 23.612], [9.368, 10.15, 20.059], [4.158, 0.822, 21.646], [9.723, 5.841, 17.867], [5.921, 9.912, 22.13], [5.912, 3.231, 23.658], [1.589, 7.129, 18.252], [4.171, 8.797, 21.841], [5.925, 8.914, 16.338], [4.165, 2.081, 23.227], [0.414, 6.567, 16.414], [4.167, 3.545, 21.833], [4.291, 7.702, 18.811], [7.669, 7.33, 23.236], [0.673, 8.801, 21.839], [0.674, 6.078, 21.646], [7.662, 3.551, 21.839], [0.61, 1.004, 19.56], [0.673, 7.334, 23.229], [2.422, 9.919, 22.132], [4.174, 6.074, 21.65], [5.869, 3.456, 18.27], [3.237, 3.136, 15.067], [4.459, 5.845, 14.29], [7.666, 2.084, 23.23], [9.425, 8.481, 23.661], [3.928, 8.528, 14.257], [4.226, 4.762, 17.781], [6.883, 6.469, 15.706], [1.551, 4.649, 16.734], [1.13, 1.629, 16.736], [6.324, 9.89, 11.18], [9.373, 3.351, 16.669], [4.202, 10.149, 17.974], [2.036, 8.52, 14.603], [4.348, 2.184, 17.703], [9.515, 2.039, 19.21], [7.324, 0.586, 15.452], [4.569, 0.813, 14.812], [0.711, 10.264, 16.322], [4.271, 9.739, 15.814], [2.935, 5.149, 15.264]]}, "run_times": ["melt and quench of 2 cells with the learned potential PET-MAD, 64 runs (158 atoms): 4,064 to 5,571 s each on 4 vCPUs (AMD EPYC).", "r²SCAN relaxation, 126 runs (158 atoms): 115 to 1,168 s each on 16 vCPUs (AMD EPYC, Intel Xeon).", "HSE06 single point, 4 runs (158 atoms): 514 to 966 s each on 16 vCPUs (AMD EPYC, Intel Xeon)."]}